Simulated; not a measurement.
{"formula": "Mg2Pt9Zn", "space_group": "P4/mmm", "property": "relaxed structure and formation energy", "method": {"name": "r²SCAN", "program": "our DFT code", "known_error": "On alloys and other crystals with few anions or none in our tests, it missed measured formation enthalpies by 0.05 eV per atom and volumes by 1.5% on average. Its competing phases and elements may have used any of our builds. Put on one zero, their energies agreed within 0.13 meV per atom in nine of ten, but about one magnetic run in fifty ended in another state."}, "notes": ["A learned potential took the relaxation's first steps, and DFT finished it. No distortion of lower symmetry was looked for, except any that an order of spins or orbitals brings, so the crystal may be unstable against one.", "The values with spin–orbit coupling rest on a further run, with no atom moved. All the others leave it out. In our tests on six compounds, our DFT code and VASP differed by 0.01 eV per atom on average in the coupling's effect on the formation energy.", "The hull is built from a list of measured and predicted phases of these elements, in the same method. Most of those were relaxed by a learned potential and then loosely by DFT, which in a few left the potential's cell as it was.", "In our tests the cohesive energies of 22 transition metals missed by 0.4 eV per atom on average, and a compound carries its elements' errors in proportion.", "The states at the Fermi level are averaged over about 0.1 eV.", "A label such as Pt1 counts that element's sites, in the structure's order.", "The formation energy is relative to hcp Mg, fcc Pt and hcp Zn.", "Our list of phases has no other structure of this formula, so none was compared."], "structure": {"cell": {"a": 3.918, "c": 11.749}, "sites": [["Mg", "2g", 0, 0, 0.3314], ["Pt", "1c", 0.5, 0.5, 0], ["Pt", "2e", 0, 0.5, 0.5], ["Pt", "2h", 0.5, 0.5, 0.3325], ["Pt", "4i", 0, 0.5, 0.164], ["Zn", "1a", 0, 0, 0]], "relaxed_in": "r²SCAN", "before_relaxation": {"source": "a calculated one from the Alexandria database", "space_group": "P4/mmm", "cell": {"a": 3.953, "c": 11.851}, "sites": [["Mg", "2g", 0, 0, 0.3314], ["Pt", "1c", 0.5, 0.5, 0], ["Pt", "2e", 0, 0.5, 0.5], ["Pt", "2h", 0.5, 0.5, 0.3324], ["Pt", "4i", 0, 0.5, 0.1641], ["Zn", "1a", 0, 0, 0]]}}, "values": {"formation_energy_eV_per_atom": -0.54, "energy_above_hull_meV_per_atom": 0, "cohesive_energy_eV_per_atom": 5.21, "band_gap_eV": 0.0, "states_at_fermi_level_per_eV_per_atom": 0.92, "unenhanced_sommerfeld_coefficient_mJ_per_K2_per_mol_of_atoms": 2.17, "density_g_per_cm3": 17.21, "volume_Å3_per_atom": 15.03, "magnetic_order": "none", "formation_energy_with_spin_orbit_eV_per_atom": -0.51, "band_gap_with_spin_orbit_eV": 0.0, "states_at_fermi_level_with_spin_orbit_per_eV_per_atom": 0.95, "dimensions_of_bonding": 3, "is_polar": false, "nearest_neighbours_Å": {"Pt–Pt": 2.75, "Pt–Zn": 2.75, "Mg–Pt": 2.77}, "neighbours": {"Mg": "12 Pt (4 at 2.77, 4 at 2.78 and 4 at 2.79 Å) [cuboctahedron]", "Pt1": "8 Pt at 2.75 Å and 4 Zn at 2.77 Å [cuboctahedron]", "Pt2": "8 Pt (4 at 2.77 and 4 at 2.78 Å) and 4 Mg at 2.79 Å [cuboctahedron]", "Pt3": "4 Mg at 2.77 Å and 8 Pt (4 at 2.78 and 4 at 2.79 Å) [cuboctahedron]", "Pt4": "8 Pt (2 at 2.75, 4 at 2.77 and 2 at 2.79 Å), 2 Zn at 2.75 Å and 2 Mg at 2.78 Å [cuboctahedron]", "Zn": "12 Pt (8 at 2.75 and 4 at 2.77 Å) [cuboctahedron]"}, "shortest_distances_of_other_pairs_Å": {"Mg–Zn": 3.89, "Mg–Mg": 3.92, "Zn–Zn": 3.92}, "lowest_mixture_of_other_formulas": [{"formula": "MgPt6Zn", "space_group": "P4/mmm", "share_of_atoms": 0.667, "formation_energy_eV_per_atom": -0.497, "structure_is_from": "Alexandria"}, {"formula": "MgPt3", "space_group": "Pm-3m", "share_of_atoms": 0.333, "formation_energy_eV_per_atom": -0.625, "structure_is_from": "the Materials Project"}], "energy_above_that_mixture_meV_per_atom": 0}, "notes_on_the_results": {"notes": ["The relaxed crystal is itself among the listed phases, one from Alexandria.", "No lower state came from starting with parallel or opposed spins."]}, "run_times": {"relaxation_and_ground_state": ["The learned potential PET-MAD, first guess at the structure, which DFT may not use (12 atoms): 13 s on 4 vCPUs (AMD EPYC).", "Our DFT code, r²SCAN single point, 11 runs (12 atoms): from 10 s (243 k-points, light settings) to 21 s (486 k-points) on 4 vCPUs (AMD EPYC), summing to 3.2 min.", "Our DFT code, r²SCAN single point, 2 runs (12 atoms, 243 k-points, spin-polarised, light settings): 13 to 14 s each on 16 vCPUs (AMD EPYC).", "Our DFT code, r²SCAN relaxation (12 atoms, 196 k-points, 5 steps): 8 s on 16 vCPUs (AMD EPYC).", "Our DFT code, r²SCAN single point with band energies (12 atoms, 256 k-points, bands at 126 k-points): 14 s on 16 vCPUs (AMD EPYC).", "Our DFT code, r²SCAN single point with density of states (12 atoms, 128 k-points, 1,024-point k-mesh for the density of states): 13 s on 16 vCPUs (AMD EPYC).", "Our DFT code, r²SCAN+SOC single point with density of states (12 atoms, 128 k-points, 1,024-point k-mesh for the density of states): 25 s on 16 vCPUs (AMD EPYC).", "Together these used 37 vCPU-minutes."]}}